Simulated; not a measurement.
{"formula": "CuSbS3", "space_group": "R-3", "property": "electric field gradients and quadrupole couplings", "method": {"name": "r²SCAN+rVV10", "program": "dft", "known_error": "In our tests on 74 crystals, 83 quadrupole couplings of various elements lay typically 10% from the measured ones, and within 25% four times in five, though small ones can be far off."}, "notes": ["The gradients are for atoms at rest. Vzz is the tensor's principal value of largest size. A coupling is the size of eQVzz/h, for the isotope's tabulated quadrupole moment Q (Stone, IAEA, INDC(NDS)-0833, 2021).", "Spin–orbit coupling is left out, which can move the gradients at and beside Sb. In our tests it moved some heavy elements' by next to nothing, and Bi's in Bi₂Se₃ by over half.", "The remaining notes are on the crystal's structure and ground state.", "r²SCAN+rVV10 puts Cu's and Ag's filled d levels too high, so such a compound's gap is typically 0.6 to 1.1 eV too narrow, and can close."], "values": {"sites": {"Cu": {"Vzz_1e21_V_per_m2": 6.58, "asymmetry": 0.0, "Vzz_axis": "along c", "isotope": "63Cu", "quadrupole_coupling_size_MHz": 35.0, "highest_NQR_line_MHz": 17.5}, "Sb": {"Vzz_1e21_V_per_m2": 0.68, "asymmetry": 0.0, "isotope": "121Sb", "quadrupole_coupling_size_MHz": 8.97, "highest_NQR_line_MHz": 2.69}, "S": {"Vzz_1e21_V_per_m2": -11.5, "asymmetry": 0.36, "isotope": "33S", "quadrupole_coupling_size_MHz": 19.3, "highest_NQR_line_MHz": 9.88}}}, "structure": {"cell": {"a": 6.282, "c": 18.16}, "sites": [["Cu", "6c", 0, 0, 0.0752], ["Sb", "6c", 0, 0, 0.3345], ["S", "18f", 0.0033, 0.3522, 0.9168]], "relaxed_in": "r²SCAN+rVV10", "starting_structure": "a calculated one from the Alexandria database"}, "ground_state": {"method": "r²SCAN+rVV10", "program": "dft", "energy_above_hull_meV_per_atom": 38, "magnetic_order": "none"}, "notes_on_the_results": {"notes": ["By Löwdin's projections, Cu's d orbitals hold 9.71 electrons, and dxy + dx²−y² − (dxz + dyz)/2 − dz² is −0.13, with z along the axis of Vzz. These counts move charge from anions to cations, so they compare only between sites with like neighbours, and to about 0.03 electron. A positive imbalance makes Vzz more positive, but uneven p orbitals, which aren't counted, often outweigh it."]}, "run_times": {"this_property": ["r²SCAN+rVV10 single point with electric field gradients (10 atoms, 200 k-points): 19 s on 4 vCPUs (AMD EPYC).", "r²SCAN+rVV10 single point (10 atoms, 200 k-points): 20 s on 4 vCPUs (AMD EPYC).", "Together these used 2.6 vCPU-minutes."]}}